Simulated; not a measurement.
{"formula": "AgW3O9F", "space_group": "Cc", "property": "relaxed structure and formation energy", "method": {"name": "r²SCAN", "program": "our DFT code", "known_error": "On oxides and halides in our tests, it missed measured formation enthalpies by 0.07 eV per atom and volumes by 1% on average. Its competing phases and elements may have used any of our builds. Put on one zero, their energies agreed within 0.13 meV per atom in nine of ten, but about one magnetic run in fifty ended in another state."}, "notes": ["A learned potential took the relaxation's first steps, and DFT finished it. No distortion of lower symmetry was looked for, except any that an order of spins or orbitals brings, so the crystal may be unstable against one.", "The values with spin–orbit coupling rest on a further run, with no atom moved. All the others leave it out. In our tests on six compounds, our DFT code and VASP differed by 0.01 eV per atom on average in the coupling's effect on the formation energy.", "The hull is built from a list of measured and predicted phases of these elements, in the same method. Most of those were relaxed by a learned potential and then loosely by DFT, which in a few left the potential's cell as it was.", "In our tests the cohesive energies of 22 transition metals missed by 0.4 eV per atom on average, and a compound carries its elements' errors in proportion.", "A label such as W1 counts that element's sites, in the structure's order.", "The formation energy is relative to fcc Ag, bcc W, O₂ molecules and F₂ molecules.", "Our list of phases has no other structure of this formula, so none was compared.", "r²SCAN puts Cu's and Ag's filled d levels too high, so such a compound's gap is typically 0.8 to 1.5 eV too narrow, and can close.", "With spin–orbit coupling a gap in r²SCAN is usually too narrow, so it needn't be nearer the real one than the gap without."], "structure": {"cell": {"a": 7.431, "b": 12.732, "c": 8.757, "beta": 114.9}, "sites": [["Ag", "4a", 0, 0.1276, 0], ["W", "4a", -0.0014, 0.3717, 0.4805], ["W", "4a", 0.2426, 0.3797, 0.9789], ["W", "4a", 0.2476, 0.1246, 0.4821], ["O", "4a", 0.0186, 0.0859, 0.4951], ["O", "4a", 0.0284, 0.3377, 0.0135], ["O", "4a", 0.141, 0.3752, 0.7563], ["O", "4a", 0.1664, 0.1273, 0.2669], ["O", "4a", 0.2036, 0.4791, 0.5042], ["O", "4a", 0.2046, 0.269, 0.5126], ["O", "4a", 0.3412, 0.2324, 1.0019], ["O", "4a", 0.3505, 0.0178, 0.0125], ["O", "4a", 0.3969, 0.1248, 0.7598], ["F", "4a", 0.4037, 0.3759, 0.2272]], "relaxed_in": "r²SCAN", "before_relaxation": {"source": "a guess, made by putting other elements into another crystal's structure, and relaxing or resizing it with learned potentials", "space_group": "Cc", "cell": {"a": 7.482, "b": 12.751, "c": 8.689, "beta": 114.45}, "sites": [["Ag", "4a", 0, 0.127, 0], ["W", "4a", 0.001, 0.3722, 0.4788], ["W", "4a", 0.2476, 0.3812, 0.9768], ["W", "4a", 0.2527, 0.1265, 0.4797], ["O", "4a", 0.0249, 0.0848, 0.4844], ["O", "4a", 0.0407, 0.3376, 0.014], ["O", "4a", 0.1508, 0.374, 0.7527], ["O", "4a", 0.1932, 0.1268, 0.2662], ["O", "4a", 0.2112, 0.4782, 0.498], ["O", "4a", 0.2119, 0.2688, 0.5078], ["O", "4a", 0.3503, 0.2332, 0.9991], ["O", "4a", 0.3599, 0.0187, 0.0119], ["O", "4a", 0.4044, 0.1243, 0.7565], ["F", "4a", 0.4144, 0.378, 0.2216]]}}, "values": {"formation_energy_eV_per_atom": -2.147, "energy_above_hull_meV_per_atom": 8, "cohesive_energy_eV_per_atom": 5.95, "band_gap_eV": 1.84, "gap_is_direct": true, "least_direct_gap_eV": 1.84, "density_g_per_cm3": 7.27, "volume_Å3_per_atom": 13.42, "magnetic_order": "none", "formation_energy_with_spin_orbit_eV_per_atom": -2.134, "band_gap_with_spin_orbit_eV": 1.62, "least_direct_gap_with_spin_orbit_eV": 1.68, "dimensions_of_bonding": 3, "is_polar": true, "nearest_neighbours_Å": {"W–O": 1.72, "W–F": 1.99, "Ag–O": 2.13}, "neighbours": {"Ag": "7 O (1 at 2.13 and 6 at 2.60 to 2.92 Å) and 1 F at 2.19 Å [AgO₇F hexagonal bipyramid]", "W1 and W3": "6 O at 1.72 to 2.21 Å [WO₆ octahedron, uneven bonds, angles 81 to 100°]", "W2": "5 O at 1.77 to 2.04 Å and 1 F at 1.99 Å [WO₅F octahedron, uneven bonds, angles 79 to 100°]", "O1 and O2": "2 W (1 at 1.82 and 1 at 2.04 Å) (145 to 151° apart) and 1 Ag at 2.68 to 2.72 Å", "O3 and O9": "2 W (1 at 1.75 to 1.77 and 1 at 2.19 to 2.21 Å) (176 to 177° apart)", "O4": "1 W at 1.72 Å and 1 Ag at 2.13 Å (W–O–Ag 167°)", "O5, O6 and O7": "2 W at 1.83 to 1.99 Å (143 to 154° apart) and 1 Ag at 2.60 to 2.86 Å", "O8": "2 W at 1.88 and 1.94 Å (154° apart) and 1 Ag at 2.92 Å", "F": "1 W at 1.99 Å and 1 Ag at 2.19 Å (W–F–Ag 164°)"}, "shortest_distances_of_other_pairs_Å": {"Ag–W": 3.64, "W–W": 3.65}, "lowest_mixture_of_other_formulas": [{"formula": "WO3", "space_group": "Pbcn", "share_of_atoms": 0.762, "formation_energy_eV_per_atom": -2.313, "structure_is_from": "the Materials Project"}, {"formula": "Ag3WO3F3", "space_group": "R3", "share_of_atoms": 0.238, "formation_energy_eV_per_atom": -1.651, "structure_is_from": "OQMD"}], "energy_above_that_mixture_meV_per_atom": 8}, "notes_on_the_results": {"notes": ["Through its 7 O and 1 F, Ag shares edges with 6 W, and corners with 2 W. Through its 6 O, W1 shares edges with 2 Ag, and corners with 6 W (W–O–W 143 to 177°). Through its 5 O and 1 F, W2 shares edges with 2 Ag, and corners with 1 Ag and 5 W (W–O–W 144 to 177°). Through its 6 O, W3 shares edges with 2 Ag, and corners with 1 Ag and 5 W (W–O–W 143 to 176°).", "No moments survive from a start with parallel spins.", "The band gap is direct, at the zone-boundary point k = (0, 1, 0). The valence bands are as high at a point near k = (0, 1, 0.13), to within 0.01 eV. Here k is in the reciprocal axes of the conventional cell."]}, "run_times": {"relaxation_and_ground_state": ["The learned potential PET-MAD, first guess at the structure, which DFT may not use (28 atoms): 20 s on 4 vCPUs (AMD EPYC).", "Our DFT code, r²SCAN single point, 2 runs (28 atoms): 10 s (3×3×3 k-mesh, spin-polarised) and 26 s (5×5×5 k-mesh) on 16 vCPUs (AMD EPYC).", "Our DFT code, r²SCAN single point (28 atoms, 3×3×3 k-mesh): 18 s on 4 vCPUs (AMD EPYC).", "Our DFT code, r²SCAN relaxation (28 atoms, 3×3×3 k-mesh, 9 steps): 21 s on 16 vCPUs (AMD EPYC).", "Our DFT code, r²SCAN single point with band energies, 2 runs (28 atoms, 3×3×3 k-mesh): 14 s (bands at 23 k-points) and 28 s (bands at 78 k-points) on 16 vCPUs (AMD EPYC).", "Our DFT code, r²SCAN+SOC single point with band energies, 2 runs (28 atoms, 3×3×3 k-mesh): 30 s (bands at 13 k-points) and 33 s (with a search for the band edges over many further k-points) on 16 vCPUs (AMD EPYC).", "Together these used 46 vCPU-minutes."]}}